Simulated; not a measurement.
{"formula": "Sr2Pd6GeSb", "space_group": "C2/m", "property": "relaxed structure and formation energy", "method": {"name": "r²SCAN", "program": "dft", "known_error": "On alloys and other crystals with few anions or none in our tests, it missed measured formation enthalpies by 0.05 eV per atom and volumes by 1.5% on average. Its competing phases and elements may have used any of our builds. Put on one zero, their energies agreed within 0.13 meV per atom in nine of ten, but about one magnetic run in fifty ended in another state."}, "notes": ["A learned potential took the relaxation's first steps, and DFT finished it. No distortion of lower symmetry was looked for, except any that an order of spins or orbitals brings, so the crystal may be unstable against one.", "The values with spin–orbit coupling rest on a further run, with no atom moved. All the others leave it out.", "The hull is built from a list of measured and predicted phases of these elements, in the same method. Most of those were relaxed by a learned potential and then loosely by DFT, which in a few left the potential's cell as it was.", "In our tests the cohesive energies of 22 transition metals missed by 0.4 eV per atom on average, and a compound carries its elements' errors in proportion.", "The states at the Fermi level are averaged over about 0.1 eV.", "A label such as Pd1 counts that element's sites, in the structure's order.", "Our list of phases has no other structure of this formula, so none was compared."], "structure": {"cell": {"a": 12.18, "b": 5.621, "c": 8.485, "beta": 131.35}, "sites": [["Sr", "4i", 0.2507, 0, 0.7167], ["Pd", "4i", 0.2462, 0, 0.1085], ["Pd", "8j", 0.0145, 0.2468, 0.7736], ["Ge", "2a", 0, 0, 0], ["Sb", "2d", 0, 0.5, 0.5]], "relaxed_in": "r²SCAN", "before_relaxation": {"source": "a calculated one from the Alexandria database", "space_group": "C2/m", "cell": {"a": 12.275, "b": 5.705, "c": 8.505, "beta": 131.3}, "sites": [["Sr", "4i", 0.2505, 0, 0.7187], ["Pd", "4i", 0.2464, 0, 0.1095], ["Pd", "8j", 0.0139, 0.2469, 0.7724], ["Ge", "2a", 0, 0, 0], ["Sb", "2d", 0, 0.5, 0.5]]}}, "values": {"formation_energy_eV_per_atom": -0.652, "energy_above_hull_meV_per_atom": 58, "cohesive_energy_eV_per_atom": 4.11, "band_gap_eV": 0.0, "states_at_fermi_level_per_eV_per_atom": 0.42, "unenhanced_sommerfeld_coefficient_mJ_per_K2_per_mol_of_atoms": 0.98, "density_g_per_cm3": 7.68, "volume_Å3_per_atom": 21.8, "magnetic_order": "none", "formation_energy_with_spin_orbit_eV_per_atom": -0.647, "band_gap_with_spin_orbit_eV": 0.0, "states_at_fermi_level_with_spin_orbit_per_eV_per_atom": 0.42, "dimensions_of_bonding": 3, "is_polar": false, "nearest_neighbours_Å": {"Pd–Ge": 2.47, "Pd–Sb": 2.63, "Sr–Pd": 3.17}, "neighbours": {"Sr": "11 Pd at 3.17 to 3.54 Å, 2 Sb at 3.63 Å and 2 Ge at 3.64 Å", "Pd1": "1 Ge at 2.49 Å, 1 Sb at 2.65 Å, 4 Pd (2 at 2.71 and 2 at 2.77 Å) and 3 Sr (2 at 3.17 and 1 at 3.36 Å)", "Pd2": "1 Ge at 2.47 Å, 1 Sb at 2.63 Å, 4 Pd (1 at 2.71, 2 at 2.77 and 1 at 2.85 Å) and 4 Sr at 3.25 to 3.54 Å", "Ge": "6 Pd (4 at 2.47 and 2 at 2.49 Å)", "Sb": "6 Pd (4 at 2.63 and 2 at 2.65 Å) and 4 Sr at 3.63 Å"}, "lowest_mixture_of_other_formulas": [{"formula": "SrPd2Sb", "space_group": "Pna2_1", "share_of_atoms": 0.4, "formation_energy_eV_per_atom": -0.852, "structure_is_by_analogy": true}, {"formula": "Sr3Pd20Ge6", "space_group": "Fm-3m", "share_of_atoms": 0.264, "formation_energy_eV_per_atom": -0.57, "structure_is_by_analogy": true}, {"formula": "Sr2Pd6Ge", "space_group": "Fm-3m", "share_of_atoms": 0.245, "formation_energy_eV_per_atom": -0.634, "structure_is_by_analogy": true}, {"formula": "SrPd3Ge", "space_group": "I4_1md", "share_of_atoms": 0.091, "formation_energy_eV_per_atom": -0.696, "structure_is_by_analogy": true}], "energy_above_that_mixture_meV_per_atom": 58}, "notes_on_the_results": {"notes": ["The formation energy is relative to fcc Sr (ferromagnetic in r²SCAN, unlike the real metal; the moments lower that metal by about 8 meV per Sr atom), fcc Pd (ferromagnetic in r²SCAN, unlike the real metal; the moments lower that metal by about 10 meV per Pd atom), diamond Ge and rhombohedral Sb.", "No lower state came from starting with parallel spins."]}, "run_times": {"relaxation_and_ground_state": ["The learned potential PET-MAD, first guess at the structure, which DFT may not use (10 atoms): 13 s on 4 vCPUs (AMD EPYC).", "r²SCAN single point, 2 runs (10 atoms): 15 s (180 k-points, light settings) and 16 s (45 k-points, spin-polarised) on 4 vCPUs (AMD EPYC).", "r²SCAN single point, 3 runs (10 atoms): from 7 s to 11 s (both of those: 180 k-points, spin-polarised, light settings) on 16 vCPUs (AMD EPYC), summing to 28 s.", "r²SCAN relaxation (10 atoms, 180 k-points, 5 steps): 12 s on 16 vCPUs (AMD EPYC).", "r²SCAN single point with band energies (10 atoms, 245 k-points, bands at 300 k-points): 16 s on 16 vCPUs (AMD EPYC).", "r²SCAN single point with density of states (10 atoms, 100 k-points, 800-point k-mesh for the density of states): 7 s on 16 vCPUs (AMD EPYC).", "r²SCAN+SOC single point with density of states (10 atoms, 100 k-points, 800-point k-mesh for the density of states): 33 s on 16 vCPUs (AMD EPYC).", "Together these used 29 vCPU-minutes."]}}